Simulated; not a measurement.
{"material": "amorphous Al₂Ti₂O₇ on SiGe₃", "family": "amorphous insulators on silicon, germanium and other cubic channels", "design": {"channel": "SiGe3", "host": "Al", "guest": "Ti", "share": 0.5, "nitrogen": 0}, "what": "one cell of amorphous Al₂Ti₂O₇", "formula": "Al20Ti20O70", "method": "Quenched from the melt with the learned potential PET-MAD, which also gave the vibrations, and relaxed with its cell in r²SCAN (our DFT code). The gap with vibrations is from one snapshot, so its difference from the gap at rest is noisy. A gap is at Γ. It passes over one filled level for every 20 anions, and up to as many empty ones that are spread over fewer than ten atoms. The optical permittivity is from r²SCAN in VASP.", "check_against_measurements": {"summary": "This method failed its check, against internal photoemission from one group on 12 channels and photoemission from seven groups on silicon. Between channels, a change in the insulator's conduction edge over the channel's valence edge was 0.68 eV off (root mean square), where 0.5 was allowed and predicting no change gives 0.70. A change of insulator was 0.69 eV off for electrons, against 0.64, and 0.87 for holes, against 0.92. Without silica, both were about twice as far off as predicting no change. Against internal photoemission, the conduction edges of insulators other than silica lay 0.5 eV too low on silicon, on average, and 0.5 eV too high on germanium. Barriers for holes were 0.7 eV too high on average, and Al₂O₃'s and HfO₂'s on silicon 0.9 to 2.3 eV too high. Nine of the alloy channels weren't compared, SiGe among them. The channel's gap, which the barrier for electrons subtracts, is unchecked, as are the density, the permittivity and the bonds.", "properties": {}}, "caveats": ["By our own rule, a cell is partly crystallised if its cations' strongest Bragg peak is over half a perfect crystal's. Glassy ones have 0.15 to 0.4 of it, and some lie between.", "The hybrid's gaps of these glasses can miss those of real films by about 2 eV either way. Silica's is 9.9 eV against a measured 8.9 (Afanas'ev and Stesmans, 2000)."], "quench_ps": 13.8, "partly_crystallised": false, "density_g_cm3": 3.273, "optical_permittivity_zz": 3.772, "gap_ev": {"r2scan": 3.298, "hse06": 4.547, "dielectric_dependent_pbe0": 5.469, "dielectric_dependent_pbe0_with_vibrations": 5.379}, "cations": {"Al": {"anions_around": 4.6, "median_bond_angstrom": 1.811}, "Ti": {"anions_around": 5.45, "median_bond_angstrom": 1.952}}, "largest_force_left_ev_angstrom": 0.03, "structure_from_learned_potential": {"lattice_angstrom": [[11.04, 0.0, 0.0], [0.0, 11.04, 0.0], [0.0, 0.0, 11.04]], "sites_fractional": [["Al", 0.8919, 0.4502, 0.7667], ["O", 0.6565, 0.6707, 0.7945], ["O", 0.4826, 0.9947, 0.0103], ["Al", 0.4694, 0.3973, 0.1152], ["O", 0.5487, 0.2087, 0.143], ["O", 0.3114, 0.1913, 0.4124], ["O", 0.4389, 0.7282, 0.9109], ["Ti", 0.1983, 0.8097, 0.4109], ["O", 0.8487, 0.9902, 0.4108], ["O", 0.2486, 0.5954, 0.2345], ["O", 0.7533, 0.0633, 0.7526], ["O", 0.7305, 0.8901, 0.1906], ["O", 0.1327, 0.8684, 0.8134], ["O", 0.9109, 0.0591, 0.1734], ["Ti", 0.9492, 0.2317, 0.6345], ["Al", 0.5763, 0.5021, 0.384], ["Ti", 0.585, 0.0722, 0.7009], ["O", 0.8493, 0.2884, 0.7619], ["Al", 0.9076, 0.5394, 0.2689], ["Ti", 0.0308, 0.729, 0.7809], ["O", 0.9362, 0.0236, 0.9098], ["Al", 0.1736, 0.4895, 0.8855], ["Al", 0.8339, 0.4288, 0.5194], ["O", 0.6128, 0.8921, 0.7251], ["Ti", 0.3935, 0.6652, 0.2766], ["O", 0.5614, 0.4057, 0.2569], ["O", 0.6094, 0.1927, 0.5933], ["O", 0.3427, 0.3309, 0.2027], ["O", 0.5883, 0.6519, 0.3152], ["Ti", 0.7613, 0.6644, 0.9203], ["Ti", 0.5717, 0.1337, 0.9982], ["O", 0.205, 0.9113, 0.5381], ["O", 0.2699, 0.8254, 0.2533], ["O", 0.7337, 0.189, 0.2994], ["Al", 0.7702, 0.9058, 0.7722], ["Al", 0.2778, 0.7871, 0.8797], ["O", 0.2218, 0.0641, 0.7279], ["Ti", 0.2018, 0.4432, 0.2115], ["O", 0.2546, 0.8555, 0.0286], ["O", 0.5415, 0.4921, 0.5433], ["O", 0.4353, 0.5557, 0.1117], ["Ti", 0.0429, 0.003, 0.7615], ["Al", 0.3121, 0.9574, 0.6467], ["O", 0.3609, 0.8508, 0.751], ["O", 0.935, 0.5067, 0.4234], ["Al", 0.0056, 0.0097, 0.4408], ["Al", 0.6795, 0.2435, 0.4494], ["Ti", 0.7833, 0.0284, 0.273], ["Ti", 0.4317, 0.3157, 0.81], ["O", 0.6643, 0.6735, 0.0589], ["Al", 0.1677, 0.2524, 0.4204], ["O", 0.4931, 0.1447, 0.8193], ["O", 0.0707, 0.9005, 0.3356], ["Ti", 0.0844, 0.5387, 0.5208], ["Ti", 0.8317, 0.1733, 0.8941], ["Al", 0.0476, 0.1392, 0.2022], ["O", 0.4784, 0.7849, 0.1629], ["Ti", 0.8553, 0.9375, 0.0372], ["O", 0.8326, 0.6703, 0.2509], ["O", 0.0251, 0.6285, 0.6559], ["O", 0.1511, 0.0375, 0.1391], ["O", 0.9836, 0.8448, 0.0814], ["O", 0.1809, 0.4396, 0.0349], ["O", 0.5266, 0.2138, 0.3958], ["O", 0.4104, 0.5255, 0.3761], ["O", 0.3965, 0.0454, 0.2324], ["O", 0.0185, 0.4466, 0.8752], ["O", 0.5543, 0.4339, 0.7909], ["O", 0.7688, 0.8454, 0.923], ["O", 0.7672, 0.4999, 0.6507], ["O", 0.4791, 0.6545, 0.6647], ["O", 0.0611, 0.1439, 0.3637], ["Ti", 0.3874, 0.5866, 0.5343], ["O", 0.4356, 0.3176, 0.9683], ["O", 0.8968, 0.2698, 0.0022], ["Ti", 0.1287, 0.8823, 0.1562], ["Ti", 0.0029, 0.3963, 0.0573], ["O", 0.974, 0.4096, 0.6242], ["O", 0.7104, 0.4055, 0.4125], ["O", 0.7297, 0.0707, 0.0161], ["O", 0.1236, 0.2549, 0.5749], ["O", 0.925, 0.675, 0.8883], ["O", 0.0466, 0.1809, 0.7837], ["O", 0.7863, 0.494, 0.8891], ["O", 0.8393, 0.4137, 0.1864], ["O", 0.6737, 0.243, 0.8988], ["O", 0.2441, 0.5224, 0.5802], ["O", 0.3637, 0.2541, 0.6511], ["Al", 0.6631, 0.3982, 0.9077], ["Al", 0.6948, 0.7279, 0.2174], ["O", 0.0762, 0.2853, 0.1573], ["O", 0.8336, 0.2553, 0.518], ["O", 0.3567, 0.7298, 0.4424], ["O", 0.0341, 0.5177, 0.175], ["Al", 0.5031, 0.6774, 0.0436], ["O", 0.6284, 0.4132, 0.0576], ["Al", 0.4168, 0.2, 0.2755], ["Al", 0.4337, 0.1793, 0.5227], ["Ti", 0.6966, 0.3346, 0.1997], ["Al", 0.6108, 0.5469, 0.6799], ["O", 0.1886, 0.6486, 0.8542], ["O", 0.1526, 0.4024, 0.3719], ["O", 0.4432, 0.031, 0.5917], ["O", 0.1093, 0.674, 0.4371], ["Al", 0.507, 0.7732, 0.7679], ["O", 0.9224, 0.8659, 0.7273], ["O", 0.2589, 0.368, 0.8111], ["Ti", 0.203, 0.2308, 0.7148], ["Ti", 0.3884, 0.9265, 0.1282], ["O", 0.9937, 0.0566, 0.5984]]}, "structure_after_r2scan": {"lattice_angstrom": [[10.852, -0.17, 0.122], [-0.17, 10.992, 0.103], [0.122, 0.103, 11.136]], "sites_fractional": [["Al", 0.907, 0.4746, 0.7528], ["O", 0.6573, 0.6731, 0.7964], ["O", 0.4837, 0.9968, 0.0119], ["Al", 0.4729, 0.3787, 0.0985], ["O", 0.5478, 0.211, 0.149], ["O", 0.3089, 0.18, 0.4119], ["O", 0.4388, 0.7438, 0.9204], ["Ti", 0.1855, 0.8099, 0.4274], ["O", 0.8308, 0.9945, 0.4101], ["O", 0.282, 0.5926, 0.2157], ["O", 0.7627, 0.064, 0.7469], ["O", 0.7218, 0.8906, 0.1892], ["O", 0.1343, 0.8746, 0.8267], ["O", 0.9047, 0.066, 0.1742], ["Ti", 0.946, 0.236, 0.631], ["Al", 0.5677, 0.5022, 0.3836], ["Ti", 0.5906, 0.0676, 0.6928], ["O", 0.8558, 0.3036, 0.7566], ["Al", 0.9126, 0.5425, 0.2578], ["Ti", 0.0281, 0.7254, 0.8108], ["O", 0.9389, 0.0236, 0.9109], ["Al", 0.1868, 0.4912, 0.8799], ["Al", 0.8298, 0.4349, 0.5121], ["O", 0.6158, 0.8908, 0.7192], ["Ti", 0.3932, 0.6806, 0.3033], ["O", 0.5607, 0.4285, 0.24], ["O", 0.6116, 0.1916, 0.5847], ["O", 0.3427, 0.3217, 0.1995], ["O", 0.5799, 0.6596, 0.3217], ["Ti", 0.7592, 0.6659, 0.928], ["Ti", 0.57, 0.1402, 0.9975], ["O", 0.1962, 0.9013, 0.5584], ["O", 0.2639, 0.8216, 0.2717], ["O", 0.7345, 0.1963, 0.2954], ["Al", 0.7703, 0.9049, 0.7731], ["Al", 0.2787, 0.7967, 0.8887], ["O", 0.2214, 0.0694, 0.7261], ["Ti", 0.2136, 0.4456, 0.1923], ["O", 0.2513, 0.8573, 0.0412], ["O", 0.5418, 0.5018, 0.545], ["O", 0.4307, 0.5175, 0.0397], ["Ti", 0.0413, 0.9987, 0.7616], ["Al", 0.3109, 0.9572, 0.6521], ["O", 0.3637, 0.8551, 0.7561], ["O", 0.9365, 0.5007, 0.4081], ["Al", 0.9891, 0.0146, 0.4433], ["Al", 0.6809, 0.2469, 0.4427], ["Ti", 0.7721, 0.0326, 0.2704], ["Ti", 0.4395, 0.3033, 0.8045], ["O", 0.6561, 0.6656, 0.0638], ["Al", 0.169, 0.2479, 0.4187], ["O", 0.4947, 0.1331, 0.8067], ["O", 0.0613, 0.9013, 0.353], ["Ti", 0.0966, 0.5044, 0.4935], ["Ti", 0.8417, 0.1756, 0.8851], ["Al", 0.0446, 0.1442, 0.2036], ["O", 0.4682, 0.7691, 0.1614], ["Ti", 0.8481, 0.9424, 0.0376], ["O", 0.8288, 0.6679, 0.2468], ["O", 0.9839, 0.6203, 0.7048], ["O", 0.1536, 0.0421, 0.1547], ["O", 0.9788, 0.8579, 0.0985], ["O", 0.188, 0.4376, 0.0282], ["O", 0.5243, 0.2259, 0.392], ["O", 0.4009, 0.5285, 0.39], ["O", 0.4053, 0.0333, 0.2393], ["O", 0.0282, 0.449, 0.8733], ["O", 0.5609, 0.4268, 0.789], ["O", 0.7597, 0.8491, 0.9252], ["O", 0.767, 0.5044, 0.6414], ["O", 0.4718, 0.6485, 0.6803], ["O", 0.0525, 0.1486, 0.3636], ["Ti", 0.3834, 0.5865, 0.5492], ["O", 0.4438, 0.2781, 0.9644], ["O", 0.9008, 0.2726, 0.9956], ["Ti", 0.1248, 0.8856, 0.1696], ["Ti", 0.0037, 0.4002, 0.0522], ["O", 0.9804, 0.4167, 0.6084], ["O", 0.7044, 0.4101, 0.4056], ["O", 0.7315, 0.0749, 0.0169], ["O", 0.1262, 0.2585, 0.5723], ["O", 0.9272, 0.6891, 0.9357], ["O", 0.0384, 0.1816, 0.7797], ["O", 0.7952, 0.5038, 0.8784], ["O", 0.8459, 0.4196, 0.1715], ["O", 0.6789, 0.2361, 0.8835], ["O", 0.2366, 0.5135, 0.5923], ["O", 0.3679, 0.2565, 0.6467], ["Al", 0.6798, 0.3925, 0.8943], ["Al", 0.6912, 0.7271, 0.2154], ["O", 0.0755, 0.2913, 0.1573], ["O", 0.8334, 0.2627, 0.5129], ["O", 0.354, 0.7339, 0.4618], ["O", 0.0482, 0.5248, 0.1715], ["Al", 0.4906, 0.661, 0.0412], ["O", 0.6415, 0.3938, 0.045], ["Al", 0.4172, 0.192, 0.2743], ["Al", 0.4344, 0.1782, 0.5205], ["Ti", 0.6948, 0.3431, 0.196], ["Al", 0.6132, 0.5508, 0.6816], ["O", 0.1931, 0.6536, 0.8605], ["O", 0.1606, 0.4023, 0.3714], ["O", 0.4429, 0.0285, 0.5853], ["O", 0.1093, 0.6623, 0.4471], ["Al", 0.5074, 0.7727, 0.7739], ["O", 0.9245, 0.8635, 0.7363], ["O", 0.2703, 0.3643, 0.8129], ["Ti", 0.2017, 0.2342, 0.7144], ["Ti", 0.3922, 0.9199, 0.1306], ["O", 0.987, 0.0595, 0.5968]]}, "run_times": ["r²SCAN and HSE06 on the channel's crystal in our DFT code (8 atoms): 227 s on 16 vCPUs (AMD EPYC).", "melt, quench and vibrations of the glass with PET-MAD, 6 runs (110 atoms): 818 to 1,363 s each on 4 vCPUs (Intel Xeon).", "r²SCAN relaxation of the glass in our DFT code, 6 runs (110 atoms): 114 to 442 s each on 16 vCPUs (AMD EPYC, Intel Xeon).", "levels of the glass in our DFT code, once with HSE06 and twice with dielectric-dependent PBE0, 6 runs (110 atoms): 258 to 387 s each on 16 vCPUs (AMD EPYC, Intel Xeon).", "melt and quench of the insulator on the channel with PET-MAD, 10 runs (236 atoms): 584 to 3,032 s each on 16 vCPUs (AMD EPYC, Intel Xeon).", "r²SCAN relaxation of the stack in our DFT code, 10 runs (236 atoms): 158 to 423 s each on 16 vCPUs (AMD EPYC, Intel Xeon)."]}